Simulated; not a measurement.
{"formula": "C9H5CrNO4", "space_group": "P2_1/c", "property": "point defect", "of": {"defect": "O vacancy", "site": ["O", "4e", 0.4533, 0.6182, 0.0543]}, "method": {"name": "r²SCAN+rVV10 supercell at one k-point, searched from several starting structures in PBEsol, corrected for its size, and set against HSE06's band edges", "program": "VASP 6.6.1, with our DFT code for the band edges and the permittivity, and pydefect 0.10.1 for the correction", "known_error": "Seven anion vacancies' levels were 0.6 eV from measured ones on average; formation energies were 0.5 eV off for Schottky and Frenkel pairs, nearly all in halides, and a like calculation of neutral oxygen vacancies was 0.8 eV off."}, "caution": "Some of these results are doubtful; see the notes after them.", "values": {"host_band_gap_eV": 2.69, "stable_charges": [1, 0, -1], "transition_levels": [{"charges": "+1/0", "above_valence_band_eV": 0.23, "below_conduction_band_eV": 2.46}, {"charges": "0/-1", "above_valence_band_eV": 2.31, "below_conduction_band_eV": 0.38}], "formation_energy_with_fermi_level_at_valence_band_top_eV": {"+1": 1.43, "0": 1.66, "-1": 3.97}, "formation_energy_with_fermi_level_in_mid_gap_eV": 1.66, "growth_for_these_energies": {"chemical_potentials_from_elements_at_0_K_eV": {"O": -2.37}, "in_equilibrium_with": ["the phases into which the crystal would decompose, in its place", "elemental C", "solid NH₄CH₂O₂N from the Materials Project", "solid NH₄HCO₃ from the Materials Project", "solid (NH₄)₄(CO₃)(HCO₃)₂·H₂O from the Materials Project"]}, "unpaired_electrons": {"+1": 1, "0": 0, "-1": 1}, "capture_of_a_carrier": {"charge_before": -1, "captures": "hole", "zero_phonon_line_eV": 2.32, "relaxation_energy_eV": 0.51, "mean_phonon_energy_meV": 84, "huang_rhys_factor": null, "classical_barrier_to_nonradiative_capture_eV": 1.6, "emission_peak_if_radiative_eV": 1.81, "emission_width_at_300_K_eV": 0.51}}, "structure": {"cell": {"a": 8.034, "b": 8.649, "c": 12.199, "beta": 91.98}, "sites": [["N", "4e", 0.229, 0.0442, 0.4038], ["H", "4e", 0.0557, 0.6007, 0.828], ["H", "4e", 0.1303, 0.6673, 0.5582], ["H", "4e", 0.1807, 0.5813, 0.1518], ["H", "4e", 0.1619, 0.1018, 1.0066], ["H", "4e", 0.4654, 0.1627, 0.9863], ["Cr", "4e", 0.4415, 0.5935, 0.8856], ["C", "4e", 0.0283, 0.7469, 0.5693], ["C", "4e", 0.0574, 0.6123, 0.1215], ["C", "4e", 0.074, 0.0108, 0.367], ["C", "4e", 0.1318, 0.2107, 0.9672], ["C", "4e", 0.2584, 0.1826, 0.4509], ["C", "4e", 0.3331, 0.7257, 0.3613], ["C", "4e", 0.3653, 0.1656, 0.6706], ["C", "4e", 0.3974, 0.5524, 0.7389], ["C", "4e", 0.4325, 0.2154, 0.48], ["O", "4e", 0.2458, 0.211, 0.7103], ["O", "4e", 0.2647, 0.6081, 0.3498], ["O", "4e", 0.3665, 0.5343, 0.6466], ["O", "4e", 0.4533, 0.6182, 0.0543]], "relaxed_in": "r²SCAN+rVV10", "starting_structure": "a measured one from the Crystallography Open Database"}, "ground_state": {"method": "r²SCAN+rVV10", "program": "our DFT code", "energy_above_hull_meV_per_atom": 393, "magnetic_order": "none"}, "notes_on_the_results": {"notes": ["Charges from +2 to −2 were calculated, in a supercell of 160 atoms whose images lie 11.8 Å apart. There, at one mean-value k-point, away from Γ, VASP relaxed ten defect structures with PBEsol, and then, with r²SCAN+rVV10, the best at each charge that the defect held. A relaxation stops, often at its first step in the second functional, once it is predicted to gain under 4 meV more in the first or 8 meV in the second, and that gain is counted. One that runs out of steps may have up to 50 meV left. The size correction (after Kumagai and Oba) uses a static permittivity of 3.4 to 5.1 by axis. Of three sites it is on the one that is lowest at a charge of 0, by 1.41 and 1.79 eV in PBEsol. Its other charges were started only there, and on another site its levels may differ. Of the four sites that O has, only three were calculated.", "Aligned by the mean electrostatic potential, HSE06's valence-band top lies 0.54 eV below r²SCAN+rVV10's, and its conduction-band bottom 0.43 eV above r²SCAN+rVV10's, whose gap is 1.73 eV with the supercell's settings. Unless it is said below, a deep level stays put while those edges move, so its depth changes by that edge's shift.", "At a charge of 0, one H atom nearby moves 1.1 Å towards the site, and then has 1 C at 1.09 Å, while 2 other H atoms move 0.6 to 0.7 Å. At a charge of −1, with one unpaired electron and 43% of the atoms' spin on one Cr, one H atom nearby moves 1.5 Å towards the site, and then has 1 C at 1.09 Å, while 4 other H atoms move 0.8 to 1.4 Å. At a charge of +1, with one unpaired electron and 72% of the atoms' spin on one Cr, one H atom nearby moves 1.2 Å towards the site, and then has 1 C at 1.09 Å, while 3 other H atoms move 0.6 to 0.8 Å.", "By these energies the crystal can't form from H₂, N₂ and O₂ at 1000 K and 1 bar (−0.71 eV for H, −1.03 eV for N and −1.10 eV for O), so, of the growths that its competing phases allow, the one that needs the least of those gases is taken, whether or not it is the best. These energies put the crystal 393 meV per atom above its competing phases of other formulas, so it is taken as level with them, which narrows the chemical potentials' range or fixes them.", "At a charge of −1 the defect can capture a hole from the valence-band top, which frees 2.32 eV. The atoms then move, by 7.1 amu^½ Å in mass-weighted distance, and give 0.51 eV to phonons, so the emission peaks at 1.81 eV. Of that relaxation, 0.08 eV is the correction for the cell's size, mostly for the ions' polarisation beyond it. The motion and its forces are only those within the cell. By the forces that set off that motion, the phonons' mean energy is 84 meV, and so the Huang–Rhys factor is 6.0. That makes the band 0.49 eV wide at half its height in the cold, and 0.51 eV at 300 K. The two states' parabolas cross 1.6 eV up, which is the classical barrier to capture without light. Any error in HSE06's gap passes into these energies. Stiff modes rule the phonons' mean energy, and far softer ones the atoms' motion, so that Huang–Rhys factor can't be trusted. The hole is taken from its band's edge, though by this method it first traps itself in this crystal, by 0.24 eV, which would lower the zero-phonon line by as much. In our tests in GaN, this method's emission peaks were 0.15 to 0.9 eV too low.", "These numbers aren't settled, and are only for information. With the Fermi level at the valence-band top, the formation energy came out at 7.21 eV at a charge of −2.", "No growth is in equilibrium with so unstable a crystal. Its own atoms' chemical potentials are on average 0.39 eV higher than those that are used, and one element's may be many times that, which would shift the formation energies, but not the levels.", "The level (+1/0) lies inside r²SCAN's own valence band, and would leave the gap if it moved with that edge to HSE06's. The level (0/−1) lies inside r²SCAN's own conduction band, and would leave the gap if it moved with that edge to HSE06's. By this method, the last hole at a charge of +1 is bound hardly more deeply, if at all, than one that traps itself in the perfect crystal, which gains 0.24 eV with its self-interaction avoided. So it may belong or pass to the host, and that charge may not be stable. By this method, the last electron at a charge of −1 is bound hardly more deeply, if at all, than one that traps itself in the perfect crystal, which gains perhaps 0.25 eV with its self-interaction avoided. So it may belong or pass to the host, and that charge may not be stable. Only the nearest neighbours are listed, so longer bonds may be left out. In such a compound of Cr, HSE06's gap may be too wide as well as too narrow, and the levels' depths err with it. The edges' error also passes into the formation energies of charged states, and of those with a shallow or localised carrier.", "The remaining notes are on the crystal's structure and ground state.", "Its volume ends 8% smaller than in the measured structure from which it began. The calculation leaves out thermal and zero-point expansion.", "In our tests on crystals of molecules, so narrow a gap in r²SCAN+rVV10 was typically 25 to 40% narrower than HSE06's."]}, "run_times": {"this_property": ["Our DFT code, r²SCAN single point, 2 runs (80 atoms): 8 s (12 k-points) and 38 s (60 k-points) on 16 vCPUs.", "Our DFT code, r²SCAN single point with band energies, 3 runs (80 atoms): from 21 s (12 k-points, bands at 29 k-points) to 40 s (12 k-points, bands at 81 k-points) on 16 vCPUs, summing to 89 s.", "Our DFT code, HSE06 single point with band energies (80 atoms, 12 k-points, bands at 1 k-point): 5.1 min on 32 vCPUs (Intel Xeon).", "Our DFT code, r²SCAN DFPT Γ-point phonons, permittivity and Born charges with their ground state (80 atoms, 24 k-points, further k-points of its own for the field's response): 14 min on 16 vCPUs (Intel Xeon).", "pydefect, finite-size charge corrections, 14 runs: 2 to 5 s each on 4 vCPUs, summing to 36 s.", "Its runs, timed or not, include those on the perfect crystal, and any on an element, but not those behind its hull of competing phases."]}}